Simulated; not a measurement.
{"formula": "Ba3Ag2S4", "space_group": "C2/m", "property": "electric field gradients and quadrupole couplings", "method": {"name": "r²SCAN+rVV10", "program": "dft", "known_error": "In our tests on 74 crystals, 83 quadrupole couplings of various elements lay typically 10% from the measured ones, and within 25% four times in five, though small ones can be far off."}, "notes": ["The gradients are for atoms at rest. Vzz is the tensor's principal value of largest size. A coupling is the size of eQVzz/h, for the isotope's tabulated quadrupole moment Q (Stone, IAEA, INDC(NDS)-0833, 2021). A site's number counts its element's sites in the structure's order.", "The remaining notes are on the crystal's structure and ground state.", "r²SCAN+rVV10 puts Cu's and Ag's filled d levels too high, so such a compound's gap is typically 0.6 to 1.1 eV too narrow, and can close."], "caution": "Some of these results are doubtful; see the notes after them.", "values": {"sites": {"Ag": {"Vzz_1e21_V_per_m2": 4.09, "asymmetry": 0.74}, "Ba1": {"Vzz_1e21_V_per_m2": 4.97, "asymmetry": 0.78, "isotope": "137Ba", "quadrupole_coupling_size_MHz": 28.4, "highest_NQR_line_MHz": 15.5}, "Ba2": {"Vzz_1e21_V_per_m2": -2.38, "asymmetry": 0.89, "isotope": "137Ba", "quadrupole_coupling_size_MHz": 13.6, "highest_NQR_line_MHz": 7.62}, "S1": {"Vzz_1e21_V_per_m2": -6.68, "asymmetry": 0.22, "Vzz_axis": "at 75° to its shortest bond (to Ag)", "isotope": "33S", "quadrupole_coupling_size_MHz": 11.2, "highest_NQR_line_MHz": 5.65}, "S2": {"Vzz_1e21_V_per_m2": 5.7, "asymmetry": 0.12, "Vzz_axis": "along c (towards a neighbouring Ag)", "isotope": "33S", "quadrupole_coupling_size_MHz": 9.56, "highest_NQR_line_MHz": 4.79}}}, "structure": {"cell": {"a": 14.461, "b": 4.246, "c": 9.272, "beta": 124.04}, "sites": [["Ag", "4i", 0.3161, 0, 0.625], ["Ba", "2a", 0, 0, 0], ["Ba", "4i", 0.3662, 0, 0.278], ["S", "4i", 0.0833, 0, 0.4015], ["S", "4i", 0.32, 0, 0.9065]], "relaxed_in": "r²SCAN+rVV10", "starting_structure": "a calculated one from the Alexandria database"}, "ground_state": {"method": "r²SCAN+rVV10", "program": "dft", "energy_above_hull_meV_per_atom": 10, "magnetic_order": "none"}, "notes_on_the_results": {"notes": ["By Löwdin's projections, S1's p orbital along the axis of Vzz holds 1.68 electrons, and the two across it 1.60 each on average; S2's p orbital along the axis of Vzz holds 1.56 electrons, and the two across it 1.63 each on average. These counts move charge from anions to cations, so they compare only between sites with like neighbours, and to about 0.03 electron. In our tests an imbalance of under 0.2 electron followed the gradient poorly.", "Where the asymmetry is near 1, Vzz's sign and axis say little."]}, "run_times": {"this_property": ["r²SCAN+rVV10 single point with electric field gradients (9 atoms, 189 k-points): 9 s on 16 vCPUs (AMD EPYC).", "r²SCAN+rVV10 single point (9 atoms, 189 k-points): 12 s on 16 vCPUs (AMD EPYC).", "Together these used 5.6 vCPU-minutes."]}}